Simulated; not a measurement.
{"formula": "Zr4GeC2Sb", "space_group": "P-6m2", "property": "Mössbauer parameters", "of": {"nucleus": "121Sb"}, "method": {"name": "r²SCAN", "program": "dft", "known_error": "In our tests its isomer shifts missed 16 measured ones by 0.5 mm/s on average, and its quadrupole couplings missed 83 measured ones of various elements, three of them Sb's, by 10% in the median."}, "notes": ["The parameters are for atoms at rest. Velocities are for the γ ray of 37.13 keV. The coupling is eQVzz, for the ground level's tabulated quadrupole moment Q of −543 mb (Stone, IAEA, INDC(NDS)-0833, 2021).", "The isomer shift is against InSb, from the density at the nucleus by a straight line that is fitted to the measured shifts of 16 sites. In our tests that line put InSb itself at +0.47 mm/s, and not at zero. How well it ranks similar crystals hasn't been tested.", "Spin–orbit coupling is left out, which can move the gradients at and beside Sb. In our tests it moved some heavy elements' by next to nothing, and Bi's in Bi₂Se₃ by over half."], "values": {"sites": {"Sb": {"isomer_shift_mm_per_s": 0.23, "quadrupole_coupling_mm_per_s": 9.97, "Vzz_1e21_V_per_m2": -22.7, "asymmetry": 0, "Vzz_axis": "along c"}}}, "structure": {"cell": {"a": 3.395, "c": 13.836}, "sites": [["Zr", "2g", 0, 0, 0.3344], ["Zr", "2h", "1/3", "2/3", 0.1534], ["Ge", "1a", 0, 0, 0], ["C", "2i", "2/3", "1/3", 0.2439], ["Sb", "1d", "1/3", "2/3", 0.5]], "relaxed_in": "r²SCAN", "starting_structure": "a calculated one from the Open Quantum Materials Database"}, "ground_state": {"method": "r²SCAN", "program": "dft", "energy_above_hull_meV_per_atom": 41, "magnetic_order": "none"}, "notes_on_the_results": {"notes": ["By Löwdin's projections, Sb's valence shell holds 1.59 s and 3.57 p electrons, of which the p orbital along the axis of Vzz holds 1.34 electrons, and the two across it 1.12 each on average. These counts move charge from anions to cations, so they compare only between sites with like neighbours, and to about 0.03 electron. In our tests such counts followed large changes of a gradient, but not always those of about 10%. In a few test crystals an s electron was worth about −19 mm/s of shift, and a p electron +1."]}, "run_times": {"this_property": ["r²SCAN single point with electric field gradients (8 atoms, 3,456 k-points): 16 s on 16 vCPUs (AMD EPYC).", "r²SCAN single point with electric field gradients (8 atoms, 1,805 k-points): 27 s on 4 vCPUs (AMD EPYC).", "r²SCAN single point (8 atoms, 900 k-points): 25 s on 4 vCPUs (AMD EPYC).", "Together these used 7.7 vCPU-minutes."]}}